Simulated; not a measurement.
{"stack_from_the_bottom_up": "Rh(111) | 2 atomic planes of Ta(110) | Rh(111)", "subject": "The electrical resistance and the adhesion of a thin crystalline layer between two conductors, as at the floor of a via in a chip's wiring.", "series": ["Conductors on both sides of 2 atomic planes of Ta(110) (what changes is the conductor, and with it the match of the lattices)", "Films of Ta(110) between two crystals of Rh(111) (what changes is the film's thickness)"], "method": {"structure": "Plane-wave PAW r²SCAN in our DFT code, at 0 K, with a smooth cutoff centred on 450 eV and no spin–orbit coupling. The slab has 128 atoms and 69 Å², with vacuum beyond it and a dipole correction. Its crystals share one plane lattice, at which each bulk was relaxed along the normal. Each lead's outer planes keep that bulk's spacing, and the upper ones move as one block. The rest was relaxed with 12 k-points in the plane and 0.2 eV of Gaussian smearing, without spin.", "search": "The learned potentials PET-MAD-XS and PET-MAD proposed forms, in 360 relaxations and short anneals. Those varied each crystal's translation and twin, and the number of each lead's atoms at its face (by whole formula units), which come from or go to its bulk. 2 of 2 independent searches ended within 0.01 J/m² of PET-MAD's lowest. r²SCAN relaxed 4 forms, and the lowest that kept both leads' crystals whole is given. The faces, their terminations and orientation, and the repeat were chosen, and not searched. The interfaces were kept sharp, so mixing and reaction weren't tried.", "resistance": "Landauer transmission at zero bias between two semi-infinite perfect crystals, from plane-wave PAW DFT in our DFT code, in r²SCAN, PBEsol and LAK (the meta-GGA of Lebeda, Aschebrock and Kümmel), all on one structure. The junction's potential comes from a slab of 238 atoms, with about 15 Å or more of each crystal, k-points that span 38 Å or more, a Gaussian smearing of 0.1 eV and no search for lower electronic states. Each crystal's potential comes from a bulk run of its own. The plane waves fade out smoothly around 450 eV in r²SCAN, 360 eV in PBEsol and 570 eV in LAK. The conductance per area, G, is averaged over the electrons' energies at 300 K, with the atoms at rest, and is summed over 82 inequivalent k-points in r²SCAN, on a fixed mesh of 20×8. With G₁ and G₂ the perfect crystals' ballistic conductances, the specific resistance is 1/G − (1/G₁ + 1/G₂)/2, a formula that takes the arriving electrons' directions to be randomised. 1 fΩ m² is 10⁻¹⁵ Ω m².", "adhesion": "The work of adhesion parts two materials. A bare lead is left with a perfect, pure face, for which any atoms come from or go to its bulk, and a film stays on its other side. The stack has the same layers from both ends, so only its upper side was parted. Each half keeps the stack's plane lattice, and was shaken and relaxed by r²SCAN, with no search for reconstructions. The energies are single points with 24 k-points and 0.15 eV of smearing, extrapolated to none, each with a search for lower electronic states, which tries other magnetic orders in r²SCAN only. PBEsol and RPBE use r²SCAN's structures, scaled evenly to their own mean volume of the two leads."}, "checks_and_errors": {"resistance": "This method missed its lab check. On sharp joins of 27 pairs of elemental metals, the main method differed from the resistances measured in cold, mostly sputtered multilayers by a factor of 1.8 on average, with 16 too high, and several off by over threefold. A magnet counted by a quarter of the sum of its two spins' resistances. Without the 4 pairs that mix most in those samples the mean factor was 1.6. Where two pairs' measurements differ by over 75%, it ordered them rightly 83% of the time. Through a layer of h-BN it was many orders of magnitude under the one measurement, whose transferred sheet may not have been in clean contact. We found no usable measurement for a conducting liner, a residue or a compound's join. As a second code, SIESTA with TBtrans repeated 88 of our smaller junctions in PBEsol, on the same structures and by the same formula. Of those, 53 had a liner or residue, and 81 were drawn at random. It gave no result on 2 more. It hadn't finished 2 more. Our DFT code's whole resistance differed from SIESTA's by a median 1.9%, and by at most 17%.", "adhesion": "Works of adhesion missed our lab check, on 12 similar pairs, nearly all with Cu. Clean cells at 0 K differed from the measurements, most of which were made hot, by 99% of their size on average (10 too high).", "our_tests_of_these_stacks": "In 12 stacks, longer leads with refined k-points moved the resistance by under 4%, but by 9% through graphene. In eight, denser k-points moved the work by under 1%. Relaxing 4 Å more of each lead moved the work by up to 3%, and the resistance by up to 4% in six joins and by 5, 9 and 21% through three crystalline films. In 11 such stacks drawn at random, a search of twice the effort from another seed found a form over 0.01 J/m² lower once, by 0.08 J/m². The match matters more: Mo(001) | TiN(001) | Mo(001) had about three times the resistance and twice the adhesion with Mo[100] along TiN[110], atom for atom, as with their cube axes aligned, at 8:9 cells.", "limits": "The film has no vacancies or grain boundaries, and its atoms are at rest, so it lacks a real film's own resistivity, and its resistance needn't rise with its thickness. A real liner is often amorphous, off its formula or oxidised. A small repeat has no widely spaced misfit dislocations, and fixes the crystals' orientation and strain."}, "layers_in_r²SCAN": {"lower Rh": {"crystal": "fcc", "surface_cells": 11, "principal_strains_in_the_plane_percent": [0.2, 0.1], "strain_along_the_normal_percent": -0.1}, "Ta": {"crystal": "bcc", "surface_cells": 9, "principal_strains_in_the_plane_percent": [-0.3, -0.4], "height_from_its_lowest_atom_to_its_highest_A": 2.44, "mean_and_largest_distance_of_an_atom_from_its_crystal's_site_A": [0.1, 0.14], "least_angle_between_its_closest_rows_and_those_of_the_crystal_below_deg": 5}, "upper Rh": {"crystal": "fcc", "surface_cells": 11, "principal_strains_in_the_plane_percent": [0.2, 0.1], "strain_along_the_normal_percent": -0.1, "least_angle_between_its_closest_rows_and_those_of_the_crystal_below_deg": 5, "orientation": "the lower lead's"}, "atoms_added_to_the_lower_and_the_upper_lead's_perfect_face": [0, 0]}, "resistance": {"by_method": {"r²SCAN": {"specific_resistance_fOhm_m2": 1.49, "conductance_per_fOhm_m2": 0.5145, "perfect_crystal's_ballistic_conductance_per_fOhm_m2": 2.2, "percent_of_channels_reflected": 76.7, "change_in_the_resistance_on_every_other_k_point_percent": 1.3}, "PBEsol": {"specific_resistance_fOhm_m2": 1.38, "conductance_per_fOhm_m2": 0.546, "perfect_crystal's_ballistic_conductance_per_fOhm_m2": 2.2, "percent_of_channels_reflected": 75.1, "change_in_the_resistance_on_every_other_k_point_percent": 1.5}, "LAK": {"specific_resistance_fOhm_m2": 1.62, "conductance_per_fOhm_m2": 0.4823, "perfect_crystal's_ballistic_conductance_per_fOhm_m2": 2.23, "percent_of_channels_reflected": 78.3, "change_in_the_resistance_on_every_other_k_point_percent": 0.8}}, "range_across_methods_as_percent_of_their_mean": 16.6, "what_it_adds_to_a_via_of_10_by_10_nm_in_r²SCAN_ohm": 14.9}, "adhesion": {"Ta | upper Rh": {"work_of_adhesion_J_m2": {"r²SCAN": 5.69, "PBEsol": 5.78, "RPBE": 4.86}, "work_functions_of_the_parted_faces_in_r²SCAN_eV": {"lower half": 4.9, "upper half": 5.13}}}, "the_last_work_in_two_codes_by_r²SCAN_on_the_relaxation's_k_points_J_m2": {"VASP": 5.75, "our DFT code": 5.72}, "with_copper_for_comparison": {"Cu(111) | 2 atomic planes of Ta(110) | Cu(111)": {"specific_resistance_fOhm_m2": {"r²SCAN": 1.63, "PBEsol": 1.44, "LAK": 1.9}, "work_of_adhesion_J_m2": {"r²SCAN": 3.52, "PBEsol": 3.63, "RPBE": 2.79}}}, "bonds_and_charges_in_r²SCAN": {"lower Rh | Ta": {"spacing_of_the_two_first_layers_A": 2.2, "their_ranges_of_heights_A": [0.18, 0.09], "pairs_of_the_two_materials": {"Rh-Ta": {"shortest_A": 2.58, "within_3.44_A": {"per_nm2": 43.5, "mean_A": 2.78}}}, "atoms_at_the_interface": {"lower Rh": {"Rh": {"atoms": 11, "mean_bader_charge_e": -0.4, "mean_hirshfeld_moment_muB": -0.02}}, "Ta": {"Ta": {"atoms": 9, "mean_bader_charge_e": 0.5, "mean_hirshfeld_moment_muB": 0.0}}}}, "Ta | upper Rh": {"spacing_of_the_two_first_layers_A": 2.2, "their_ranges_of_heights_A": [0.09, 0.18], "pairs_of_the_two_materials": {"Ta-Rh": {"shortest_A": 2.58, "within_3.44_A": {"per_nm2": 42.0, "mean_A": 2.76}}}, "atoms_at_the_interface": {"Ta": {"Ta": {"atoms": 9, "mean_bader_charge_e": 0.5, "mean_hirshfeld_moment_muB": 0.0}}, "upper Rh": {"Rh": {"atoms": 11, "mean_bader_charge_e": -0.4, "mean_hirshfeld_moment_muB": -0.02}}}}, "the leads' deeper relaxed planes": {"lower Rh": {"Rh": {"atoms": 22, "mean_bader_charge_e": -0.01, "mean_hirshfeld_moment_muB": -0.07}}, "upper Rh": {"Rh": {"atoms": 22, "mean_bader_charge_e": -0.01, "mean_hirshfeld_moment_muB": -0.07}}}, "net_bader_charge_e_per_nm2": {"lower Rh": -6.5, "Ta": 13.0, "upper Rh": -6.5}}, "notes": ["r²SCAN found moments of up to 0.3 μB in the stack, 0.3 μB in the lower half and 0.4 μB in the upper half, counting the slab's far faces. The other methods' single points lost them, so those moments may be an artefact of r²SCAN."], "structure": {"about": "The relaxed slab. Its first 22 atoms and its next 22 are perfect crystal, which the lower and the upper lead continue.", "cell_A": [[4.6611, 0.0, 0.0], [-2.3306, 14.8112, 0.0], [0.0, 0.0, 38.0]], "atoms_A": [["Rh", 1.555, 5.386, 8.692], ["Rh", 1.555, 8.079, 8.692], ["Rh", 1.555, 10.772, 8.692], ["Rh", 1.555, 13.465, 8.692], ["Rh", 3.885, 1.346, 8.692], ["Rh", 3.885, 4.039, 8.692], ["Rh", -0.776, 6.732, 8.692], ["Rh", -0.776, 9.425, 8.692], ["Rh", -0.776, 12.118, 8.692], ["Rh", 1.555, 0.0, 8.692], ["Rh", 1.555, 2.693, 8.692], ["Rh", 0.778, 6.732, 6.5], ["Rh", 0.778, 9.425, 6.5], ["Rh", 0.778, 12.118, 6.5], ["Rh", 3.109, 0.0, 6.5], ["Rh", 3.109, 2.693, 6.5], ["Rh", 3.109, 5.386, 6.5], ["Rh", 3.109, 8.079, 6.5], ["Rh", -1.552, 10.772, 6.5], ["Rh", -1.552, 13.465, 6.5], ["Rh", 0.778, 1.346, 6.5], ["Rh", 0.778, 4.039, 6.5], ["Rh", 1.561, 3.254, 28.689], ["Rh", 1.561, 5.947, 28.689], ["Rh", 1.561, 8.639, 28.689], ["Rh", 1.561, 11.332, 28.689], ["Rh", 1.561, 14.025, 28.689], ["Rh", 3.891, 1.907, 28.689], ["Rh", 3.891, 4.6, 28.689], ["Rh", -0.77, 7.293, 28.689], ["Rh", -0.77, 9.986, 28.689], ["Rh", -0.77, 12.679, 28.689], ["Rh", 1.561, 0.561, 28.689], ["Rh", 2.337, 1.907, 30.882], ["Rh", 2.337, 4.6, 30.882], ["Rh", 2.337, 7.293, 30.882], ["Rh", 2.337, 9.986, 30.882], ["Rh", 2.337, 12.679, 30.882], ["Rh", 0.007, 0.561, 30.882], ["Rh", 0.007, 3.254, 30.882], ["Rh", 0.007, 5.947, 30.882], ["Rh", 0.007, 8.639, 30.882], ["Rh", 0.007, 11.332, 30.882], ["Rh", 0.007, 14.025, 30.882], ["Rh", 3.777, 1.316, 15.308], ["Rh", 3.739, 4.056, 15.373], ["Rh", -0.828, 6.765, 15.228], ["Rh", -0.684, 9.44, 15.34], ["Rh", -0.677, 12.114, 15.354], ["Rh", -0.81, 14.783, 15.218], ["Rh", 1.412, 2.681, 15.371], ["Rh", 1.433, 5.422, 15.318], ["Rh", 1.591, 8.121, 15.232], ["Rh", 1.661, 10.775, 15.395], ["Rh", 1.607, 13.427, 15.244], ["Rh", 3.073, 2.701, 13.064], ["Rh", 3.075, 5.374, 13.042], ["Rh", 3.124, 8.075, 13.021], ["Rh", -1.503, 10.775, 13.064], ["Rh", -1.531, 13.474, 13.023], ["Rh", 0.747, 1.365, 13.04], ["Rh", 0.742, 4.037, 13.065], ["Rh", 0.764, 6.723, 13.024], ["Rh", 0.816, 9.428, 13.043], ["Rh", 0.82, 12.122, 13.046], ["Rh", 3.101, 0.015, 13.023], ["Rh", 2.317, 4.04, 10.858], ["Rh", 2.329, 6.737, 10.842], ["Rh", 2.346, 9.434, 10.849], ["Rh", 2.348, 12.113, 10.851], ["Rh", 0.001, -0.003, 10.841], ["Rh", -0.013, 2.696, 10.857], ["Rh", -0.01, 5.386, 10.851], ["Rh", 0.008, 8.088, 10.842], ["Rh", 0.018, 10.774, 10.856], ["Rh", 0.011, 13.458, 10.842], ["Rh", 2.323, 1.348, 10.849], ["Ta", 2.623, 12.377, 17.527], ["Ta", 0.258, 10.74, 17.56], ["Ta", 2.618, 9.113, 17.525], ["Ta", 0.367, 7.459, 17.469], ["Ta", 2.789, 5.787, 17.49], ["Ta", 0.516, 4.149, 17.536], ["Ta", 2.853, 2.543, 17.536], ["Ta", 0.478, 0.919, 17.492], ["Ta", 0.385, 14.061, 17.469], ["Ta", -1.803, 14.047, 19.82], ["Ta", 0.49, 12.409, 19.856], ["Ta", 2.727, 10.724, 19.912], ["Ta", 0.305, 9.057, 19.886], ["Ta", 2.593, 7.435, 19.843], ["Ta", 0.271, 5.827, 19.846], ["Ta", 2.66, 4.188, 19.893], ["Ta", 0.421, 2.516, 19.911], ["Ta", 2.831, 0.863, 19.853], ["Rh", -0.626, 7.304, 22.009], ["Rh", -0.732, 10.014, 22.161], ["Rh", -0.867, 12.684, 22.03], ["Rh", 1.468, 0.547, 22.037], ["Rh", 1.61, 3.22, 22.155], ["Rh", 1.707, 5.929, 22.009], ["Rh", 1.671, 8.67, 22.069], ["Rh", 1.511, 11.371, 22.14], ["Rh", 1.455, 14.022, 21.985], ["Rh", 3.852, 1.865, 22.146], ["Rh", -0.65, 4.564, 22.065], ["Rh", 0.043, 5.949, 24.317], ["Rh", 0.038, 8.622, 24.34], ["Rh", -0.013, 11.323, 24.358], ["Rh", -0.043, 14.022, 24.317], ["Rh", 2.321, 1.911, 24.36], ["Rh", 2.371, 4.612, 24.34], ["Rh", 2.373, 7.285, 24.316], ["Rh", 2.347, 9.971, 24.357], ["Rh", 2.296, 12.675, 24.336], ["Rh", -0.032, 0.558, 24.337], ["Rh", 0.02, 3.263, 24.358], ["Rh", 0.795, 4.6, 26.531], ["Rh", 0.798, 7.29, 26.524], ["Rh", 0.784, 9.988, 26.54], ["Rh", 0.768, 12.684, 26.531], ["Rh", 3.1, 0.552, 26.532], ["Rh", 3.117, 3.249, 26.539], ["Rh", 3.129, 5.946, 26.523], ["Rh", 3.124, 8.638, 26.532], ["Rh", -1.557, 11.339, 26.539], ["Rh", -1.564, 14.024, 26.525], ["Rh", 0.777, 1.898, 26.54]]}, "run_times": ["r²SCAN relaxation of a bulk crystal, in our DFT code, 2 runs (1 atoms): 4 to 5 s each on 8 vCPUs (AMD EPYC).", "r²SCAN relaxation of the bulk crystals on their common plane lattice, in our DFT code (1 atoms): 33 s on 16 vCPUs (AMD EPYC).", "search for the stack's forms with the learned potentials PET-MAD-XS and PET-MAD, 2 runs (128 atoms): 495 to 742 s each on 16 vCPUs (AMD EPYC, Intel Xeon).", "r²SCAN relaxation of the stack, in our DFT code, 4 runs (126 to 128 atoms): 772 to 2,737 s each on 16 vCPUs (AMD EPYC, Intel Xeon).", "r²SCAN single point of a strained bulk crystal, in our DFT code (1 atoms): 25 s on 16 vCPUs (AMD EPYC).", "r²SCAN single point, in our DFT code (128 atoms): 4,948 s on 32 vCPUs (AMD EPYC).", "r²SCAN relaxation of one of the parted halves, in our DFT code, 2 runs (55 to 73 atoms): 75 to 428 s each on 16 vCPUs (AMD EPYC 9R45, Intel Xeon).", "r²SCAN single point, in our DFT code, 2 runs (55 to 73 atoms): 2,171 to 6,182 s each on 16 vCPUs (AMD EPYC, Intel Xeon).", "PBEsol relaxation of a bulk crystal, in our DFT code (1 atoms): 9 s on 8 vCPUs (AMD EPYC).", "PBEsol single point, in our DFT code, 2 runs (55 to 73 atoms): 276 to 556 s each on 16 vCPUs (AMD EPYC).", "RPBE relaxation of a bulk crystal, in our DFT code (1 atoms): 6 s on 8 vCPUs (AMD EPYC).", "RPBE single point, in our DFT code, 2 runs (55 to 73 atoms): 385 to 612 s each on 16 vCPUs (AMD EPYC, Intel Xeon).", "PBEsol single point, in our DFT code (128 atoms): 44 s on one H100.", "RPBE single point, in our DFT code (128 atoms): 44 s on one H100.", "r²SCAN transmission in our DFT code (238 atoms): 196 s on one H100.", "PBEsol transmission in our DFT code (238 atoms): 172 s on one H100.", "LAK transmission in our DFT code (238 atoms): 244 s on one H100."]}